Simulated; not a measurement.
{"formula": "CsYSnBr6", "space_group": "P312", "property": "relaxed structure and formation energy", "method": {"name": "r²SCAN+rVV10", "program": "dft"}, "notes": ["A learned potential took the relaxation's first steps, and DFT finished it. No distortion of lower symmetry was looked for, except any that an order of spins or orbitals brings, so the crystal may be unstable against one.", "The values with spin–orbit coupling rest on a further run, with no atom moved. All the others leave it out.", "The hull is built from a list of measured and predicted phases of these elements, in the same method. Most of those were relaxed by a learned potential and then loosely by DFT, which in a few left the potential's cell as it was.", "In our tests the cohesive energies of 22 transition metals missed by 0.4 eV per atom on average, and a compound carries its elements' errors in proportion.", "Our list of phases has no other structure of this formula, so none was compared.", "The gap of a halide in r²SCAN+rVV10 is typically 25 to 35% too narrow, by our tests.", "With spin–orbit coupling a gap in r²SCAN+rVV10 is usually too narrow, so it needn't be nearer the real one than the gap without."], "values": {"formation_energy_eV_per_atom": -1.675, "energy_above_hull_meV_per_atom": 49, "cohesive_energy_eV_per_atom": 3.62, "band_gap_eV": 3.63, "gap_is_direct": true, "least_direct_gap_eV": 3.63, "density_g_per_cm3": 3.69, "volume_Å3_per_atom": 40.97, "magnetic_order": "none", "formation_energy_with_spin_orbit_eV_per_atom": -1.669, "band_gap_with_spin_orbit_eV": 3.42, "least_direct_gap_with_spin_orbit_eV": 3.42, "dimensions_of_bonding": 3, "is_polar": false, "nearest_neighbours_Å": {"Y–Br": 2.8, "Sn–Br": 2.97, "Cs–Br": 3.55}, "neighbours": {"Cs": "6 Br at 3.55 Å [CsBr₆ octahedron]", "Y": "6 Br at 2.80 Å [YBr₆ octahedron, angles 85 to 99°]", "Sn": "6 Br at 2.97 Å [SnBr₆ octahedron, angles 79 to 99°]", "Br": "1 Y at 2.80 Å, 1 Sn at 2.97 Å and 1 Cs at 3.55 Å"}, "lowest_mixture_of_other_formulas": [{"formula": "CsY2Br7", "space_group": "Pnma", "share_of_atoms": 0.556, "formation_energy_eV_per_atom": -2.16, "structure_is_by_analogy": true}, {"formula": "CsSn2Br5", "space_group": "I4/mcm", "share_of_atoms": 0.444, "formation_energy_eV_per_atom": -1.18, "structure_is_from": "the Materials Project"}], "energy_above_that_mixture_meV_per_atom": 49}, "structure": {"cell": {"a": 7.557, "c": 7.457}, "sites": [["Cs", "1a", 0, 0, 0], ["Y", "1d", "1/3", "2/3", 0.5], ["Sn", "1f", "2/3", "1/3", 0.5], ["Br", "6l", 0.0166, 0.3896, 0.2779]], "relaxed_in": "r²SCAN+rVV10", "before_relaxation": {"source": "a calculated one from the Alexandria database", "space_group": "P312", "cell": {"a": 7.637, "c": 7.951}, "sites": [["Cs", "1a", 0, 0, 0], ["Y", "1d", "1/3", "2/3", 0.5], ["Sn", "1f", "2/3", "1/3", 0.5], ["Br", "6l", 0.018, 0.3843, 0.2925]]}}, "notes_on_the_results": {"notes": ["Through its 6 Br, Y shares edges with 3 Sn. Through its 6 Br, Sn shares edges with 3 Y. That count leaves out Cs.", "The formation energy is relative to bcc Cs, hcp Y (ferromagnetic in r²SCAN+rVV10, unlike the real metal; the moments lower that metal by about 40 meV per Y atom), grey Sn and solid Br₂.", "No moments survive from a start with parallel spins.", "The band gap is direct, at a point near k = (0.67, −0.33, 0.27). Here k is in the reciprocal axes of the conventional cell."], "on_the_method": {"known_error": "On compounds with a large volume per atom in our tests, it missed measured formation enthalpies by 0.06 eV per atom and volumes by 1.7% on average. Its competing phases and elements may have used any of our builds. Put on one zero, their energies agreed within 0.13 meV per atom in nine of ten, but about one magnetic run in fifty ended in another state."}}, "run_times": {"relaxation_and_ground_state": ["The learned potential PET-MAD, first guess at the structure, which DFT may not use (9 atoms): 12 s on 4 vCPUs (AMD EPYC).", "r²SCAN+rVV10 single point, 2 runs (9 atoms, 3×3×3 k-mesh): 13 s and 19 s (spin-polarised) on 4 vCPUs (Intel Xeon).", "r²SCAN+rVV10 relaxation, 2 runs (9 atoms, 3×3×3 k-mesh): 13 s (2 steps) and 37 s (8 steps) on 4 vCPUs (Intel Xeon).", "r²SCAN+rVV10 relaxation (9 atoms, 5×5×5 k-mesh, 2 steps): 8 s on 16 vCPUs (AMD EPYC).", "r²SCAN+rVV10 single point with band energies, 3 runs (9 atoms, 3×3×3 k-mesh): from 15 s (bands at 19 k-points) to 22 s (bands at 40 k-points) on 4 vCPUs, summing to 52 s.", "r²SCAN+rVV10+SOC single point with band energies, 2 runs (9 atoms, 3×3×3 k-mesh): 9 s (bands at 10 k-points) and 18 s (with a search for the band edges over many further k-points) on 16 vCPUs (AMD EPYC).", "Together these used 19 vCPU-minutes."]}}